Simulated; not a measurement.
{"step": "CoCp(CO)2* → Co(cyclo[CCHCHCHCH])(CO)2* + H*", "covered_by": "I*, 9 in the cell, or 6.1 a nm²", "abbreviations": {"Cp": "cyclopentadienyl, C5H5"}, "face": "CoSi₂(111)", "about": "Part of a network of reactions for the thermal atomic layer deposition of CoSi2 on itself. The slab was cut from the crystal at rev-vdW-DF2's lattice (a = 5.349 Å), and is 10.7 Å thick, with its lowest 50% of atoms held and Si outermost. In rev-vdW-DF2 it had the lowest surface energy of 18 endings of 9 low-index faces that aren't polar, each in its smallest cell, at chemical potentials midway between those of the film's equilibria with its two neighbouring solids. In rev-vdW-DF2's tests of this slab with Cl, CO and an adatom, a finer k-mesh than the energies' moved an energy of adsorption by up to 0.02 eV (1.6%), a wider cell (where the site was the same) by 0.01 eV (1.2%), and more held layers by 0.09 eV (7.5%), where the percentages are of those energies' mean size.", "method": "Plane-wave PAW DFT in our DFT code. rev-vdW-DF2 made the structures and vibrations, from starts that learned potentials proposed, and r²SCAN+rVV10, optB88-vdW and RPBE are single points on those structures. optB88-vdW is close kin to rev-vdW-DF2, so their agreement shows little. RPBE has no dispersion, so it binds large fragments too weakly, to the slab and to each other. A star marks what is adsorbed. Energies are electronic, with no zero-point energy unless they say so. PET-MAD ran with D3 dispersion. The slab is Co48Si96, with its lowest 72 atoms held, in a cell of 1.49 nm² by 30 Å, with a dipole correction. Its k-mesh is 2×2 shifted for structures and 3×3 shifted for energies, which are extrapolated from a Gaussian smearing of 0.2 eV. Each energy had a search for lower electronic states. rev-vdW-DF2's also tested for a magnet, and the other methods have spin only where it found one. In a bond or a structure the slab's atoms are marked (s) and the layer's (l), and z is from the slab's highest atom under the layer alone. Atoms count as bonded within 1.22 times the sum of their covalent radii plus 0.1 Å, and hollows of different stacking aren't told apart. Wavenumbers are with the slab held still, so by the reduced mass the stretch of a bond to one of its atoms is too low, by up to about half where that atom is much the lighter. The layer is held still too, so the stretch of a heavy atom's bond to one of its light atoms can be several times too low. The layer's copies are spectators, and whatever the equation names is added to them. Every structure has that same count, which stay whole on the slab but are arranged anew, and its energy is taken against the layer alone, as its own search arranged it, which needn't be the lowest way. What is added can squeeze the spectators into the rest of a small cell, which can cost more than on a wide face at this coverage. Only a metal atom that is added, bare or in a complex, may bond to spectators, and not if one of its ligands is their like. Any other bond to one counts as another species, and so as another step. Whether such a layer would form, or last at a process's temperature, isn't tested here. Each reactant and product is at its lowest found, in a cell of its own with the whole layer. But CoCp(CO)2* was sought by landing the free molecule, so a lower form may lie behind a barrier. A path may pass through such a form, and the values still count from the given one.", "the_layer_alone_in_rev-vdW-DF2": {"copies_by_their_bonds": {"I to 1 Co and 1 Si": 3, "I to 1 Si": 3, "I to 1 Co and 2 Si": 3}}, "search": "The learned potential PET-MAD began 18 scans and 40 guesses with the bonds half made, tried tops in 112 further arrangements of the spectators, and refined the lowest. DFT tried 1 of its lowest paths, and a lower one may exist. Moves between sites, of the spectators too, are taken to be faster than the step.", "known_errors": ["Against 15 barriers of small molecules on Ru, Rh, Ir and NiAl, derived from measurements (three are those of functionals that match molecular beams, one of them RPBE), the mean absolute error was 0.41 eV (46% of the mean size) in rev-vdW-DF2, 0.50 (55%) in r²SCAN+rVV10, 0.35 (39%) in optB88-vdW and 0.16 (18%) in RPBE. On average rev-vdW-DF2 put the 7 from the gas 0.56 eV (77%) too low, the 5 splittings on the surface 0.29 eV (31%) too low and the 3 recombinations 0.28 eV (22%) too high. In rev-vdW-DF2, 29 differences between them of over 0.2 eV (0.87 on average) were 58% off, and 86% had the right sign. So rev-vdW-DF2 missed our pass mark (0.2 eV and 25%, with differences under 50% off and 85% right in sign). RPBE met it. Trends between faces are barely tested. No measured case had a halogen, a precursor or a large ligand, or was on Mo or a silicide.", "In all 26 whole reactions that were checked against tabulated enthalpies (of metal halides, carbonyls and RuO₄), all four methods put the way from the gaseous precursor to the film too far uphill, by a mean 1.6 to 1.9 eV a molecule (47% to 57% of the mean size). Their spread doesn't show this error, and how it's shared among the steps is unknown.", "That check is of clean faces. Among spectators only two values were checked, water's binding among O on Ru and CO's barrier to burning among O on Rh (with 0.44 of a layer, against the measured 0.5), and the mean absolute error was 0.18 eV (20% of the mean size) in rev-vdW-DF2, 0.33 (37%) in r²SCAN+rVV10, 0.18 (21%) in optB88-vdW and 0.27 (30%) in RPBE. These are too few for a pass.", "A lower arrangement may exist. A fragment that is no step's reactant has seldom had such a start.", "Of 161 random states and tops on covered faces, a search twice as long from another seed found one lower by over 0.1 eV for 29 (18%), by 1.12 eV at most, and only a higher one for 25. It found one for 1 of the 2 that had none.", "In 14 random cases with no spin in the narrower cells, VASP's r²SCAN+rVV10 gave the saddles' heights over their two ends within 0.008 eV of this program's on average (1.0% of their mean size), and 0.04 eV at worst."], "outcome": "The top is a saddle that was converged on DFT's forces, with a negative curvature along its mode. DFT relaxations from its two sides gave the structures before and after it. Those could stop at 0.05 eV/Å, so either may be a shelf and no true minimum.", "top_above_the_reactants_eV": {"covered": {"rev-vdW-DF2": 1.92, "r²SCAN+rVV10": 1.62, "optB88-vdW": 2.22, "RPBE": 3.3, "range": "1.68 eV, 74% of their mean size (0.60 eV without RPBE)"}, "clean": {"rev-vdW-DF2": 0.79, "r²SCAN+rVV10": 0.64, "optB88-vdW": 0.96, "RPBE": 1.02}}, "top_above_the_free_molecule_eV": {"covered": {"rev-vdW-DF2": 1.4, "r²SCAN+rVV10": 1.03, "optB88-vdW": 1.54, "RPBE": 3.46, "range": "2.43 eV, 131% of their mean size (0.51 eV without RPBE)", "signs": "agree"}, "clean": {"rev-vdW-DF2": -0.53, "r²SCAN+rVV10": -0.98, "optB88-vdW": -0.36, "RPBE": 1.07}}, "rise_of_the_top_from_the_clean_face_eV": {"rev-vdW-DF2": 1.93, "r²SCAN+rVV10": 2.01, "optB88-vdW": 1.9, "RPBE": 2.39, "range": "0.49 eV, 24% of their mean size (0.11 eV without RPBE)", "signs": "agree"}, "rates": {"about": "By transition-state theory, at kT/h over the highest in free energy of the top and the two sides, with no tunnelling, diffusion or count of equivalent paths. Where two fragments meet, a constant is per site, and is to be multiplied by both coverages. The adsorbate's atoms vibrate harmonically on a rigid slab, with imaginary modes and those under 50 cm⁻¹ raised to that, which understates the entropy of what is loosely bound. They leave out the layer's own vibrations and the entropy of its arrangements. The products apart have no energy here, so no rise to them is counted.", "°C": [200, 300, 400], "forward": {"rev-vdW-DF2_zero_point_change_to_the_top_eV": -0.16, "rev-vdW-DF2_prefactor_over_the_top_at_300_°C_per_s": "4.0e+11", "log10_rate_constant_per_s": {"rev-vdW-DF2": [-7.2, -3.9, -1.6], "r²SCAN+rVV10": [-4.0, -1.3, 0.7], "optB88-vdW": [-10.4, -6.5, -3.8], "RPBE": [-21.9, -16.0, -11.9], "range": [17.9, 14.7, 12.6], "range_without_RPBE": [6.4, 5.2, 4.5]}}, "from_the_gas": {"about": "Of an ideal gas that is trapped at every collision, and then either leaves or takes this step, on 15 sites a nm². It assumes a free way to where the path begins, which may be a ready hole in the layer, so the real chance may be orders of magnitude lower.", "collisions_per_site_and_s_at_10_Pa": [6000.0, 5500.0, 5000.0], "log10_chance_per_collision_if_the_way_in_is_free": {"rev-vdW-DF2": [-19.2, -16.7, -14.9], "r²SCAN+rVV10": [-15.4, -13.5, -12.1], "optB88-vdW": [-20.7, -17.9, -15.9], "RPBE": [-41.2, -34.8, -30.3], "range": [25.8, 21.3, 18.2], "range_without_RPBE": [5.3, 4.4, 3.8]}}}, "in_rev-vdW-DF2": {"apart": {"CoCp(CO)2*": "it lies clear of the slab"}, "along_the_path": {"before": {"eV_against_the_top_on_the_structures_mesh": -0.34, "parting_C8–H9_Å": 1.12, "bonded": "C to 1 Si; Co to a spectator's I"}, "top": {"eV_against_the_top_on_the_structures_mesh": 0.0, "parting_C8–H9_Å": 1.24, "bonded": "C to 1 Si"}, "after": {"eV_against_the_top_on_the_structures_mesh": -1.26, "parting_C8–H9_Å": 2.78, "bonded": "C to 1 Si; H to 1 Co and 1 Si"}}, "at_the_top": {"bonds_to_the_slab_Å": {"C8–Si(s)": [1.92]}, "own_bonds_Å": {"Co1–C2": 2.05, "Co1–C4": 2.04, "C2–C4": 1.42, "Co1–C6": 2.08, "C4–C6": 1.43, "C6–C8": 1.48, "C8–H9": 1.24, "Co1–C10": 2.16, "C2–C10": 1.43, "C8–C10": 1.47, "Co1–C12": 1.75, "C12–O13": 1.16, "Co1–C14": 1.75, "C14–O15": 1.16}, "bader_charge_e": -0.44, "bader_charges_e": {"Co1": 0.65, "C2": -0.09, "C4": -0.08, "C6": -0.12, "C8": -0.63, "C10": -0.11, "C12": 0.91, "O13": -1.11, "C14": 0.92, "O15": -1.12}, "work_function_eV": {"the_layer_alone": 4.74, "with_it": 4.16}, "wavenumbers_cm-1": "217i 27 45 57 70 77 112 113 127 206 230 296 347 384 415 454 493 507 543 571 595 675 789 816 832 867 880 903 959 991 1009 1045 1087 1134 1239 1327 1359 1386 1547 1974 2006 3117 3118 3130 3142", "to_the_nearest_spectators_Å": ["H7–I(l) 2.79", "Co1–I(l) 3.10", "H11–I(l) 3.11"], "structure_Å": "Co1 0.00 0.00 3.93; C2 -1.85 -0.85 4.20; H3 -2.48 -0.59 5.05; C4 -0.83 -1.85 4.17; H5 -0.54 -2.50 4.99; C6 -0.22 -1.78 2.88; H7 0.62 -2.39 2.56; C8 -1.09 -1.02 1.95; H9 -1.79 -1.85 1.35; C10 -1.89 -0.23 2.91; H11 -2.51 0.62 2.64; C12 -0.27 1.43 4.92; O13 -0.47 2.33 5.61; C14 1.66 -0.24 4.44; O15 2.72 -0.47 4.84; Si(s) -0.82 -0.61 0.09; I(l) 1.44 -5.02 2.08; I(l) 1.29 2.11 2.06; I(l) -4.97 2.43 2.07"}}, "notes": ["CoCp(CO)2* is bound differently on the clean face (Co to 1 Co and 1 Si; C to 1 Co), so the two faces' values are of unlike states.", "The two faces' tops are bound in unlike ways, so their difference includes a change of path.", "In RPBE the reactant lies above the free molecule at this structure, so barriers and rates from that state mean little there."], "run_times": ["a search for a fragment's layers with the learned potential PET-MAD (158 atoms): 3,680 s on 16 vCPUs (AMD EPYC).", "anneals by molecular dynamics, and relaxations with a learned potential, and not DFT (153 atoms): 101 s on one shared H100.", "relaxations with a learned potential, and not DFT (153 atoms): 2 s on one shared H100.", "rev-vdW-DF2 relaxation of a slab in our DFT code, 5 runs (153 atoms): 112 to 397 s each on 16 vCPUs (AMD EPYC, Intel Xeon).", "rev-vdW-DF2 single point on a slab in our DFT code, with a search for lower electronic states, 4 runs (153 to 168 atoms): 87 to 1,622 s each on 16 vCPUs (AMD EPYC, Intel Xeon).", "a search for a fragment's poses with the learned potential PET-MAD (159 atoms): 2,742 s on 16 vCPUs (AMD EPYC).", "a search for a step's saddles with the learned potential PET-MAD, 2 runs (159 to 168 atoms): 2,851 to 4,584 s each on 16 vCPUs (AMD EPYC).", "a search for a fragment's poses among spectators with the learned potential PET-MAD (168 atoms): 3,755 s on 16 vCPUs (AMD EPYC).", "rev-vdW-DF2 search for a saddle and its ends in our DFT code, with the learned potential PET-MAD choosing the steps (168 atoms): 1,852 s on 16 vCPUs (Intel Xeon).", "r²SCAN+rVV10 single point on a slab in our DFT code, with a search for lower electronic states, 2 runs (153 to 168 atoms): 346 to 370 s each on 16 vCPUs (AMD EPYC).", "optB88-vdW single point on a slab in our DFT code, with a search for lower electronic states, 2 runs (153 to 168 atoms): 205 to 306 s each on 16 vCPUs (Intel Xeon).", "RPBE single point on a slab in our DFT code, with a search for lower electronic states, 2 runs (153 to 168 atoms): 119 to 127 s each on 16 vCPUs (AMD EPYC, Intel Xeon).", "rev-vdW-DF2 force constants of an adsorbate by finite differences in our DFT code, 3 runs (168 atoms): 1,175 to 3,301 s each on 16 vCPUs (AMD EPYC, Intel Xeon)."]}